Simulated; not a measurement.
{"formula": "KTlWS4", "space_group": "P2_1/m", "property": "electric field gradients and quadrupole couplings", "method": {"name": "r²SCAN+rVV10", "program": "dft", "known_error": "In our tests on 74 crystals, 83 quadrupole couplings of various elements lay typically 10% from the measured ones, and within 25% four times in five, though small ones can be far off."}, "notes": ["The gradients are for atoms at rest. Vzz is the tensor's principal value of largest size. A coupling is the size of eQVzz/h, for the isotope's tabulated quadrupole moment Q (Stone, IAEA, INDC(NDS)-0833, 2021). A site's number counts its element's sites in the structure's order.", "Spin–orbit coupling is left out, which can move the gradients at and beside Tl and W. In our tests it moved some heavy elements' by next to nothing, and Bi's in Bi₂Se₃ by over half.", "We haven't compared a gradient at Tl and W with measurement, so the known error doesn't cover it.", "The remaining notes are on the crystal's structure and ground state.", "The gap in r²SCAN+rVV10 is typically 20 to 30% too narrow, by our tests."], "caution": "Some of these results are doubtful; see the notes after them.", "values": {"sites": {"K": {"Vzz_1e21_V_per_m2": -1.44, "asymmetry": 0.59, "Vzz_axis": "towards a neighbouring S", "isotope": "39K", "quadrupole_coupling_size_MHz": 2.1, "highest_NQR_line_MHz": 1.11}, "Tl": {"Vzz_1e21_V_per_m2": 0.87, "asymmetry": 0.87}, "W": {"Vzz_1e21_V_per_m2": 4.46, "asymmetry": 0.22}, "S1": {"Vzz_1e21_V_per_m2": -1.47, "asymmetry": 0.08, "isotope": "33S", "quadrupole_coupling_size_MHz": 2.47, "highest_NQR_line_MHz": 1.24}, "S2": {"Vzz_1e21_V_per_m2": 1.1, "asymmetry": 0.63, "isotope": "33S", "quadrupole_coupling_size_MHz": 1.85, "highest_NQR_line_MHz": 0.985}, "S3": {"Vzz_1e21_V_per_m2": 1.16, "asymmetry": 0.71, "isotope": "33S", "quadrupole_coupling_size_MHz": 1.94, "highest_NQR_line_MHz": 1.05}}}, "structure": {"cell": {"a": 6.555, "b": 6.828, "c": 9.319, "beta": 110.28}, "sites": [["K", "2e", 0.1998, 0.25, 0.0124], ["Tl", "2e", 0.3246, 0.25, 0.5882], ["W", "2e", 0.8191, 0.25, 0.2234], ["S", "2e", 0.5724, 0.25, 0.3327], ["S", "2e", 0.6714, 0.25, 0.9718], ["S", "4f", -0.0298, 0.006, 0.6996]], "relaxed_in": "r²SCAN+rVV10", "starting_structure": "a calculated one from the Alexandria database"}, "ground_state": {"method": "r²SCAN+rVV10", "program": "dft", "energy_above_hull_meV_per_atom": 9, "magnetic_order": "none"}, "notes_on_the_results": {"notes": ["Where the asymmetry is near 1, Vzz's sign and axis say little."]}, "run_times": {"this_property": ["r²SCAN+rVV10 single point with electric field gradients (14 atoms, 96 k-points): 5 s on 16 vCPUs (AMD EPYC)."]}}